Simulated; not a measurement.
{"formula": "KMgCrF6", "space_group": "P-31c", "property": "magnetic ground state among collinear orders", "method": {"name": "r²SCAN+U (U = 1 eV on Cr)", "program": "dft", "known_error": "On oxides and halides with a U in our tests, it told rightly whether a magnet has a net moment or is an antiferromagnet in 158 of 184, missed measured ordered moments by 0.3 μB on average, and gave an order to 10 of 11 that really have none. Its competing phases and elements may have used any of our builds. Put on one zero, their energies agreed within 0.13 meV per atom in nine of ten, but about one magnetic run in fifty ended in another state."}, "notes": ["The moments are spins alone, and a site's is that within a sphere whose radius is about 0.4 of its atom's shortest bond.", "In our tests on five chlorides and bromides, the gap in r²SCAN with a U was up to 1.5 eV too narrow. We have tested no fluoride, whose gap may be several eV too narrow."], "caution": "Some of these results are doubtful; see the notes after them.", "values": {"magnetic_order": "ferromagnetic", "kind_of_order_is_decided_in_this_method": false, "net_moment_μB_per_formula_unit": 3.0, "magnetisation_T": 0.26, "site_moments_μB": {"Cr": 2.42}, "list_of_orders": [{"order": "parallel spins", "energy_meV_per_magnetic_atom": 0}, {"order": "spins opposed in none of the Cr–Cr pairs at 5.21 Å and half at 6.46 Å", "energy_meV_per_magnetic_atom": 0.0}, {"order": "spins opposed in none of the Cr–Cr pairs at 5.21 Å and all at 6.46 Å", "energy_meV_per_magnetic_atom": 0.0}, {"order": "spins opposed in 2/3 of the Cr–Cr pairs at 5.21 Å and half at 6.46 Å", "energy_meV_per_magnetic_atom": 0.1}]}, "structure": {"cell": {"a": 5.21, "c": 11.436}, "sites": [["K", "2b", 0, 0, 0], ["Mg", "2c", "1/3", "2/3", 0.25], ["Cr", "2d", "2/3", "1/3", 0.25], ["F", "12i", 0.0106, 0.3778, 0.6575]], "relaxed_in": "r²SCAN+U (U = 1 eV on Cr)", "starting_structure": "a calculated one from the Alexandria database"}, "ground_state": {"method": "r²SCAN+U", "program": "dft", "energy_above_hull_meV_per_atom": 8}, "notes_on_the_results": {"notes": ["By their coarse meshes of k-points, the list's energies can be several meV off.", "The lowest orders that were compared lie within 1 meV per magnetic atom of each other, so in this method the crystal would order only below about 10 K, if at all, unless other pairs of spins couple more strongly.", "The magnetic order is undecided, since the lowest states are too close to rank with confidence. One of them has opposed spins and no net moment, and the values are for another.", "This is the lowest state found from seven collinear starts. The list's distances and energies, per Cr, are from rougher runs with fewer k-points, on the structure relaxed from parallel spins. The list leaves out further states, from +0.1 up."]}}